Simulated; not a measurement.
{"material": "amorphous Co₇₀Hf₁₅Si₁₅", "nominal_atomic_percent": {"Co": 70.0, "Hf": 15.0, "Si": 15.0}, "how_its_cells_were_made": "The learned potential PET-OMat-S 1.0 cooled 4 melts of about 100 atoms (starting temperature 2200 to 2300 K) at 24 to 25 K/ps, with its pressure corrected to DFT's, to 45% of their starting temperature, and then to 300 K in a few ps. VASP, in r²SCAN at one k-point, with collinear spin from a ferromagnetic start, then relaxed each glass's atoms and volume at 0 K. So fast a quench leaves more disorder than a real glass has, and the composition may really crystallise or unmix.", "cell": "Number 2 of 4. One cell's values scatter about the glass's.", "atoms_in_the_cell": {"Co": 70, "Hf": 15, "Si": 15}, "structure": {"method": "A learned potential's quench, relaxed in r²SCAN by VASP.", "cubic_cell_side_angstrom": 10.744, "positions_angstrom": {"Co": [[3.25, 7.35, 10.63], [0.46, 1.18, 4.42], [5.08, 1.27, 3.32], [4.16, 5.09, 1.43], [5.2, 7.65, 4.65], [1.94, 6.12, 1.65], [6.77, 8.4, 0.83], [1.12, 3.71, 4.82], [4.2, 3.4, 10.33], [8.03, 2.32, 0.4], [2.44, 10.63, 5.18], [6.6, 8.31, 9.06], [7.04, 2.07, 5.11], [5.59, 6.52, 0.14], [3.89, 4.78, 8.06], [9.78, 1.64, 1.94], [3.58, 2.47, 7.99], [0.58, 0.19, 6.57], [3.48, 2.27, 1.8], [9.95, 9.21, 7.05], [2.9, 0.15, 7.54], [5.84, 3.47, 6.97], [10.55, 2.6, 6.44], [10.29, 6.34, 1.34], [0.69, 8.3, 2.47], [5.49, 10.35, 8.1], [10.37, 7.14, 9.05], [9.67, 0.75, 10.19], [5.42, 5.48, 5.74], [4.96, 10.45, 1.56], [2.76, 8.42, 4.38], [5.92, 2.3, 9.26], [6.44, 4.2, 0.63], [1.3, 1.2, 0.37], [1.17, 1.47, 8.47], [0.92, 7.71, 0.13], [8.69, 10.08, 1.36], [0.32, 5.17, 10.17], [1.86, 8.85, 6.71], [0.2, 9.96, 0.82], [9.0, 0.62, 5.61], [8.78, 8.85, 3.78], [9.17, 6.15, 3.45], [7.86, 3.65, 9.14], [7.4, 6.83, 5.23], [5.85, 7.53, 7.04], [2.89, 2.07, 4.09], [2.53, 9.48, 0.41], [8.38, 3.17, 6.87], [3.61, 8.91, 8.52], [9.53, 5.18, 8.04], [3.73, 5.96, 3.91], [9.03, 8.8, 10.01], [4.26, 9.31, 6.22], [8.2, 10.05, 8.2], [10.11, 3.11, 8.89], [2.0, 3.75, 0.9], [0.22, 4.38, 2.39], [8.8, 4.38, 1.47], [7.38, 4.49, 4.97], [6.66, 8.63, 3.09], [7.21, 5.43, 7.37], [7.21, 3.05, 2.69], [9.59, 5.2, 5.78], [0.44, 9.21, 4.78], [3.39, 3.95, 5.81], [8.41, 7.45, 7.6], [1.97, 6.94, 8.64], [1.92, 3.24, 9.49], [0.37, 7.07, 6.85]], "Hf": [[3.3, 6.8, 6.4], [6.95, 0.04, 10.33], [0.91, 9.7, 9.05], [9.38, 3.16, 4.07], [7.04, 9.48, 5.87], [8.08, 6.19, 10.2], [7.47, 0.52, 3.1], [6.71, 5.96, 2.61], [2.36, 10.59, 2.61], [5.09, 3.66, 3.9], [1.0, 6.31, 4.25], [3.67, 0.79, 10.11], [4.7, 1.21, 5.92], [1.26, 4.6, 7.38], [4.06, 7.84, 2.18]], "Si": [[4.76, 9.85, 3.99], [8.79, 7.89, 1.7], [9.59, 1.06, 7.92], [9.49, 7.57, 5.41], [2.54, 4.26, 3.08], [2.75, 5.28, 10.13], [2.05, 2.02, 6.22], [5.82, 4.75, 9.25], [4.83, 9.01, 10.5], [4.55, 6.82, 8.86], [1.15, 2.29, 2.54], [10.2, 10.42, 3.08], [7.07, 1.21, 7.38], [10.53, 3.04, 0.33], [5.65, 2.04, 1.11]]}}, "density": {"method": "The volume that VASP's r²SCAN gave after the learned potential's quench.", "known_error": "Against 31 measured amorphous metals it was 3% high on average, and its root-mean-square error in a change was 9%.", "g_per_cm3": 9.67}}